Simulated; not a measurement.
{"formula": "Ni5ZnP", "space_group": "P4/mmm", "property": "relaxed structure and formation energy", "method": {"name": "r²SCAN", "program": "dft", "known_error": "On alloys and other crystals with few anions or none in our tests, it missed measured formation enthalpies by 0.05 eV per atom and volumes by 1.5% on average. Its competing phases and elements may have used any of our builds. Put on one zero, their energies agreed within 0.13 meV per atom in nine of ten, but about one magnetic run in fifty ended in another state."}, "notes": ["A learned potential took the relaxation's first steps, and DFT finished it. No distortion of lower symmetry was looked for, except any that an order of spins or orbitals brings, so the crystal may be unstable against one.", "The hull is built from a list of measured and predicted phases of these elements, in the same method. Most of those were relaxed by a learned potential and then loosely by DFT, which in a few left the potential's cell as it was.", "In our tests the cohesive energies of 22 transition metals missed by 0.4 eV per atom on average, and a compound carries its elements' errors in proportion.", "The states at the Fermi level are averaged over about 0.1 eV.", "A label such as Ni1 counts that element's sites, in the structure's order.", "The formation energy is relative to ferromagnetic fcc Ni, hcp Zn and black P (measured enthalpies usually start from red P or else from white P, which lies higher).", "Our list of phases has no other structure of this formula, so none was compared."], "structure": {"cell": {"a": 3.561, "c": 6.203}, "sites": [["Ni", "1a", 0, 0, 0], ["Ni", "4i", 0, 0.5, 0.2893], ["Zn", "1c", 0.5, 0.5, 0], ["P", "1b", 0, 0, 0.5]], "relaxed_in": "r²SCAN", "before_relaxation": {"source": "a calculated one, made by putting other elements into a structure from the Materials Project or the Crystallography Open Database and relaxing it with the learned potential PET-OMat", "space_group": "P4/mmm", "cell": {"a": 3.603, "c": 6.224}, "sites": [["Ni", "1a", 0, 0, 0], ["Ni", "4i", 0, 0.5, 0.291], ["Zn", "1c", 0.5, 0.5, 0], ["P", "1b", 0, 0, 0.5]]}}, "values": {"formation_energy_eV_per_atom": -0.327, "energy_above_hull_meV_per_atom": 5, "cohesive_energy_eV_per_atom": 4.34, "band_gap_eV": 0.0, "states_at_fermi_level_per_eV_per_atom": 0.77, "unenhanced_sommerfeld_coefficient_mJ_per_K2_per_mol_of_atoms": 1.8, "density_g_per_cm3": 8.23, "volume_Å3_per_atom": 11.24, "magnetic_order": "none", "dimensions_of_bonding": 3, "is_polar": false, "nearest_neighbours_Å": {"Ni–P": 2.21, "Ni–Zn": 2.52}, "neighbours": {"Ni1": "4 Zn at 2.52 Å and 8 Ni at 2.53 Å [cuboctahedron]", "Ni2": "2 P at 2.21 Å (107° apart), 7 Ni (4 at 2.52, 2 at 2.53 and 1 at 2.61 Å) and 2 Zn at 2.53 Å", "Zn": "12 Ni (4 at 2.52 and 8 at 2.53 Å) [cuboctahedron]", "P": "8 Ni at 2.21 Å [PNi₈ cube]"}, "shortest_distances_of_other_pairs_Å": {"Zn–Zn": 3.56}, "lowest_mixture_of_other_formulas": [{"formula": "Ni10ZnP3", "space_group": "P-3m1", "share_of_atoms": 0.667, "formation_energy_eV_per_atom": -0.425, "structure_is_from": "the Materials Project"}, {"formula": "NiZn", "space_group": "P4/mmm", "share_of_atoms": 0.191, "formation_energy_eV_per_atom": -0.254, "structure_is_from": "the Materials Project"}, {"formula": "Ni", "share_of_atoms": 0.143}], "energy_above_that_mixture_meV_per_atom": 5}, "notes_on_the_results": {"notes": ["The relaxed crystal is itself among the listed phases, one built by analogy with a form of Pt₅ZnP.", "Weak moments appear on a coarse mesh of k-points, but the finest leaves only a net 0.18 μB in its cell of 7 atoms, which counts as a trace."]}, "run_times": {"relaxation_and_ground_state": ["r²SCAN single point, 12 runs: from 8 s (7 atoms, 384 k-points, light settings) to 26 s (7 atoms, 1,152 k-points, spin-polarised) on 4 vCPUs (AMD EPYC), summing to 2.7 min.", "r²SCAN relaxation (7 atoms, 486 k-points, spin-polarised, 5 steps): 11 s on 16 vCPUs (AMD EPYC).", "r²SCAN single point with band energies (7 atoms, 576 k-points, bands at 260 k-points): 21 s on 4 vCPUs (AMD EPYC).", "Together these used 15 vCPU-minutes."]}}